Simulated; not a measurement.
{"series": "The ions of Co(CO)ₙ, in the gas", "what_changes": "the number of CO ligands, n", "about": "These values are gathered from the members' own records, and the series may have further members that aren't given here. A pair of members is compared in the methods that have both. The methods disagree on it if two put it in opposite orders, each by more than any stated margin, and it's otherwise too close to tell if one is within that margin. Signs are counted likewise. A percentage is null where the mean size is within the margin. Agreement between methods doesn't show that they're right.", "quantities": [{"quantity": "the vertical ionisation energy, in eV", "methods_and_checks": ["Single points in PySCF, in a triple-zeta basis with diffuse functions (quadruple zeta for CCSD(T)), on ωB97X-D3(BJ) structures, with a shared spin–orbit shift and, unless the value is vertical, zero-point energy. A member may never have been made. The check that follows covers only the members that are marked as within it. On 24 measured vertical ionisation energies of transition metals' compounds (d⁰ and d¹⁰ halides and oxides, metallocenes and two carbonyls), ωB97M-V is off by a mean of 0.22 eV (2.3%), which passes the limit of 5% that was set beforehand, as do its trends."], "members": [{"member": "Co(CO)", "note": "It's within the check. In ωB97M-V, Co(CO) is a mixture of spins (⟨S²⟩ is 0.99, against 0.75 for a pure doublet), and no energy is corrected for that.", "ωB97M-V": 6.92, "PBE0-D3(BJ)": 6.99, "r²SCAN-D4": 7.31, "B2GP-PLYP-D3(BJ)": 6.84, "CCSD(T)": 7.1}, {"member": "Co(CO)2", "note": "It's within the check. CCSD(T) is unsure, since its triples move it by 0.77 eV for this value. In the reference determinant of B2GP-PLYP-D3(BJ), Co(CO)2 is a mixture of spins (⟨S²⟩ is 0.92, against 0.75 for a pure doublet), which makes B2GP-PLYP-D3(BJ) less sure.", "ωB97M-V": 6.95, "PBE0-D3(BJ)": 7.03, "r²SCAN-D4": 7.37, "B2GP-PLYP-D3(BJ)": 7.9, "CCSD(T)": 7.28}, {"member": "Co(CO)3", "note": "It's within the check. In the reference determinant of CCSD(T), Co(CO)3 is a mixture of spins (⟨S²⟩ is 1.08, against 0.75 for a pure doublet), which makes CCSD(T) and B2GP-PLYP-D3(BJ) less sure.", "ωB97M-V": 7.68, "PBE0-D3(BJ)": 7.93, "r²SCAN-D4": 8.31, "B2GP-PLYP-D3(BJ)": 7.62, "CCSD(T)": 7.94}, {"member": "Co(CO)4", "note": "It's within the check. In the reference determinant of B2GP-PLYP-D3(BJ), Co(CO)4 is a mixture of spins (⟨S²⟩ is 1.35, against 0.75 for a pure doublet), which makes B2GP-PLYP-D3(BJ) less sure.", "ωB97M-V": 7.9, "PBE0-D3(BJ)": 8.13, "r²SCAN-D4": 8.54, "B2GP-PLYP-D3(BJ)": 8.21}], "agreement": {"margin": 0.05, "all methods": {"on_each_member's_sign": {"agree": 4, "disagree": 0}, "on_each_pair's_order": {"agree": 4, "disagree": 1, "too_close_to_tell": 1}}, "PBE0-D3(BJ) against ωB97M-V": {"on_each_member's_sign": {"agree": 4, "disagree": 0}, "on_each_pair's_order": {"agree": 5, "disagree": 0, "too_close_to_tell": 1}, "mean_difference": 0.158, "mean_absolute_difference_as_percent_of_the_mean_size": 2.1, "mean_absolute_difference_in_changes_between_members_as_percent_of_their_mean_size": 18.8}, "r²SCAN-D4 against ωB97M-V": {"on_each_member's_sign": {"agree": 4, "disagree": 0}, "on_each_pair's_order": {"agree": 5, "disagree": 0, "too_close_to_tell": 1}, "mean_difference": 0.52, "mean_absolute_difference_as_percent_of_the_mean_size": 7.1, "mean_absolute_difference_in_changes_between_members_as_percent_of_their_mean_size": 26.2}, "B2GP-PLYP-D3(BJ) against ωB97M-V": {"on_each_member's_sign": {"agree": 4, "disagree": 0}, "on_each_pair's_order": {"agree": 4, "disagree": 1, "too_close_to_tell": 1}, "mean_difference": 0.28, "mean_absolute_difference_as_percent_of_the_mean_size": 4.8, "mean_absolute_difference_in_changes_between_members_as_percent_of_their_mean_size": 94.3}, "CCSD(T) against ωB97M-V": {"on_each_member's_sign": {"agree": 3, "disagree": 0}, "on_each_pair's_order": {"agree": 2, "disagree": 0, "too_close_to_tell": 1}, "mean_difference": 0.257, "mean_absolute_difference_as_percent_of_the_mean_size": 3.6, "mean_absolute_difference_in_changes_between_members_as_percent_of_their_mean_size": 19.7}}}, {"quantity": "the adiabatic ionisation energy, in eV", "methods_and_checks": ["Single points in PySCF, in a triple-zeta basis with diffuse functions (quadruple zeta for CCSD(T)), on ωB97X-D3(BJ) structures, with a shared spin–orbit shift and, unless the value is vertical, zero-point energy. A member may never have been made. Each ion has the lowest form that any start reached. Other isomers weren't searched for, and may lie lower. The check that follows covers only the members that are marked as within it. On 23 measured adiabatic ionisation energies of transition metals' compounds (small oxides, carbonyls, Cp compounds and three monofluorides), ωB97M-V is off by a mean of 0.22 eV (2.9%), which passes the limit of 5% that was set beforehand, as do its trends."], "members": [{"member": "Co(CO)", "note": "It's within the check. In ωB97M-V, Co(CO) is a mixture of spins (⟨S²⟩ is 0.99, against 0.75 for a pure doublet), and no energy is corrected for that.", "ωB97M-V": 6.61, "PBE0-D3(BJ)": 6.79, "r²SCAN-D4": 7.28, "B2GP-PLYP-D3(BJ)": 6.65, "CCSD(T)": 6.94}, {"member": "Co(CO)2", "note": "It's within the check. ωB97M-V is 0.50 eV from CCSD(T) for this value, so the main value is unsure. CCSD(T) is unsure, since its triples move it by 0.90 eV for this value. Its own record has more doubts.", "ωB97M-V": 6.65, "PBE0-D3(BJ)": 6.86, "r²SCAN-D4": 7.34, "B2GP-PLYP-D3(BJ)": 7.75, "CCSD(T)": 7.15}, {"member": "Co(CO)3", "note": "It's within the check. ωB97M-V is 0.44 eV from CCSD(T) for this value, so the main value is unsure. CCSD(T) is unsure, since its triples move it by 0.74 eV for this value. Its own record has more doubts.", "ωB97M-V": 6.86, "PBE0-D3(BJ)": 7.21, "r²SCAN-D4": 7.81, "B2GP-PLYP-D3(BJ)": 6.99, "CCSD(T)": 7.3}, {"member": "Co(CO)4", "note": "It's within the check. The methods disagree on the spin of Co(CO)4⁺: the singlet is lower in B2GP-PLYP-D3(BJ), by up to 0.09 eV. The relaxed Co(CO)4⁺ is taken as the triplet in every method. ωB97M-V lies 0.40 eV outside the other functionals' range for this value, so the main value is unsure. In smaller compounds of transition metals where it did so, CCSD(T) usually lay towards the others. Its own record has more doubts.", "ωB97M-V": 7.02, "PBE0-D3(BJ)": 7.42, "r²SCAN-D4": 8.1, "B2GP-PLYP-D3(BJ)": 7.63}], "agreement": {"margin": 0.05, "all methods": {"on_each_member's_sign": {"agree": 4, "disagree": 0}, "on_each_pair's_order": {"agree": 3, "disagree": 2, "too_close_to_tell": 1}}, "PBE0-D3(BJ) against ωB97M-V": {"on_each_member's_sign": {"agree": 4, "disagree": 0}, "on_each_pair's_order": {"agree": 5, "disagree": 0, "too_close_to_tell": 1}, "mean_difference": 0.285, "mean_absolute_difference_as_percent_of_the_mean_size": 4.2, "mean_absolute_difference_in_changes_between_members_as_percent_of_their_mean_size": 55.6}, "r²SCAN-D4 against ωB97M-V": {"on_each_member's_sign": {"agree": 4, "disagree": 0}, "on_each_pair's_order": {"agree": 5, "disagree": 0, "too_close_to_tell": 1}, "mean_difference": 0.847, "mean_absolute_difference_as_percent_of_the_mean_size": 12.5, "mean_absolute_difference_in_changes_between_members_as_percent_of_their_mean_size": 103.5}, "B2GP-PLYP-D3(BJ) against ωB97M-V": {"on_each_member's_sign": {"agree": 4, "disagree": 0}, "on_each_pair's_order": {"agree": 3, "disagree": 2, "too_close_to_tell": 1}, "mean_difference": 0.47, "mean_absolute_difference_as_percent_of_the_mean_size": 6.9, "mean_absolute_difference_in_changes_between_members_as_percent_of_their_mean_size": 254.2}, "CCSD(T) against ωB97M-V": {"on_each_member's_sign": {"agree": 3, "disagree": 0}, "on_each_pair's_order": {"agree": 2, "disagree": 0, "too_close_to_tell": 1}, "mean_difference": 0.423, "mean_absolute_difference_as_percent_of_the_mean_size": 6.3, "mean_absolute_difference_in_changes_between_members_as_percent_of_their_mean_size": 68.0}}}, {"quantity": "the adiabatic electron affinity, in eV", "methods_and_checks": ["Single points in PySCF, in a triple-zeta basis with diffuse functions (quadruple zeta for CCSD(T)), on ωB97X-D3(BJ) structures, with a shared spin–orbit shift and, unless the value is vertical, zero-point energy. A member may never have been made. Each ion has the lowest form that any start reached. Other isomers weren't searched for, and may lie lower. The check that follows covers only the members that are marked as within it. On 36 measured adiabatic electron affinities of transition metals' compounds (mostly oxides and carbonyls, with only two halides), ωB97M-V is off by a mean of 0.20 eV (9.8%), which passes the limit of 12% that was set beforehand, as do its trends."], "members": [{"member": "Co(CO)", "note": "ωB97M-V is 0.35 eV from CCSD(T) for this value, so the main value is unsure. In ωB97M-V, Co(CO) is a mixture of spins (⟨S²⟩ is 0.99, against 0.75 for a pure doublet), and no energy is corrected for that. Its own record has more doubts.", "ωB97M-V": 0.61, "PBE0-D3(BJ)": 0.81, "r²SCAN-D4": 1.0, "B2GP-PLYP-D3(BJ)": 0.81, "CCSD(T)": 0.96}, {"member": "Co(CO)2", "note": "The methods disagree on the spin of Co(CO)2⁻: the triplet is lower in B2GP-PLYP-D3(BJ), by up to 0.11 eV. The relaxed Co(CO)2⁻ is taken as the singlet in every method. The double hybrid lies 1.15 eV outside the other functionals' range for this value. Either side may be wrong, as where one determinant describes a species badly. Its own record has more doubts.", "ωB97M-V": 0.69, "PBE0-D3(BJ)": 0.88, "r²SCAN-D4": 1.04, "B2GP-PLYP-D3(BJ)": -0.46, "CCSD(T)": 0.63}, {"member": "Co(CO)3", "note": "ωB97M-V is 0.95 eV from CCSD(T) for this value, so the main value is unsure. CCSD(T) is unsure, since its triples move it by 1.12 eV for this value. Its own record has more doubts.", "ωB97M-V": 1.27, "PBE0-D3(BJ)": 1.53, "r²SCAN-D4": 2.11, "B2GP-PLYP-D3(BJ)": 4.98, "CCSD(T)": 2.22}, {"member": "Co(CO)4", "note": "The double hybrid lies 3.28 eV outside the other functionals' range for this value. Either side may be wrong, as where one determinant describes a species badly. In B2GP-PLYP-D3(BJ) the adiabatic affinity is above the vertical detachment energy, by up to 0.11 eV in electronic energy, which a method's own lowest structures and states couldn't give. These are single points on ωB97X-D3(BJ)'s, so at least one of the two values is poor there. Its own record has more doubts.", "ωB97M-V": 2.27, "PBE0-D3(BJ)": 2.54, "r²SCAN-D4": 3.05, "B2GP-PLYP-D3(BJ)": 6.33}], "agreement": {"margin": 0.05, "all methods": {"on_each_member's_sign": {"agree": 3, "disagree": 1}, "on_each_pair's_order": {"agree": 5, "disagree": 1}}, "PBE0-D3(BJ) against ωB97M-V": {"on_each_member's_sign": {"agree": 4, "disagree": 0}, "on_each_pair's_order": {"agree": 6, "disagree": 0}, "mean_difference": 0.23, "mean_absolute_difference_as_percent_of_the_mean_size": 19.0, "mean_absolute_difference_in_changes_between_members_as_percent_of_their_mean_size": 5.4}, "r²SCAN-D4 against ωB97M-V": {"on_each_member's_sign": {"agree": 4, "disagree": 0}, "on_each_pair's_order": {"agree": 5, "disagree": 0, "too_close_to_tell": 1}, "mean_difference": 0.59, "mean_absolute_difference_as_percent_of_the_mean_size": 48.8, "mean_absolute_difference_in_changes_between_members_as_percent_of_their_mean_size": 33.5}, "B2GP-PLYP-D3(BJ) against ωB97M-V": {"on_each_member's_sign": {"agree": 3, "disagree": 1}, "on_each_pair's_order": {"agree": 5, "disagree": 1}, "mean_difference": 1.71, "mean_absolute_difference_as_percent_of_the_mean_size": 188.4, "mean_absolute_difference_in_changes_between_members_as_percent_of_their_mean_size": 344.2}, "CCSD(T) against ωB97M-V": {"on_each_member's_sign": {"agree": 3, "disagree": 0}, "on_each_pair's_order": {"agree": 2, "disagree": 1}, "mean_difference": 0.413, "mean_absolute_difference_as_percent_of_the_mean_size": 52.9, "mean_absolute_difference_in_changes_between_members_as_percent_of_their_mean_size": 153.0}}}, {"quantity": "the peak of the total cross section for ionisation by electrons, in Å²", "methods_and_checks": ["The binary-encounter-Bethe (BEB) model, on PySCF's Hartree–Fock orbitals with its threshold moved to DFT's ionisation energy, or on G₀W₀'s levels from ωB97X-D3(BJ). Both have core potentials beyond Ne. On 1 measured peak cross section of a transition metal's compound, BEB on Hartree–Fock's levels is off by 0.30 Å² (2.0%), but that is too few to judge."], "members": [{"member": "Co(CO)", "note": "Hartree–Fock's electronic state is only partly like DFT's, so the sum on its levels is rougher than usual. In ωB97M-V, Co(CO) is a mixture of spins (⟨S²⟩ is 0.99, against 0.75 for a pure doublet), and no energy is corrected for that.", "BEB on Hartree–Fock's levels": 5.96, "BEB on G₀W₀'s levels": 8.08}, {"member": "Co(CO)2", "note": "In the reference determinant of B2GP-PLYP-D3(BJ), Co(CO)2 is a mixture of spins (⟨S²⟩ is 0.92, against 0.75 for a pure doublet), which makes B2GP-PLYP-D3(BJ) less sure.", "BEB on Hartree–Fock's levels": 8.11, "BEB on G₀W₀'s levels": 10.9}, {"member": "Co(CO)3", "note": "In the reference determinant of CCSD(T), Co(CO)3 is a mixture of spins (⟨S²⟩ is 1.08, against 0.75 for a pure doublet), which makes CCSD(T) and B2GP-PLYP-D3(BJ) less sure.", "BEB on Hartree–Fock's levels": 10.3, "BEB on G₀W₀'s levels": 13.2}, {"member": "Co(CO)4", "note": "In the reference determinant of B2GP-PLYP-D3(BJ), Co(CO)4 is a mixture of spins (⟨S²⟩ is 1.35, against 0.75 for a pure doublet), which makes B2GP-PLYP-D3(BJ) less sure.", "BEB on Hartree–Fock's levels": 12.4, "BEB on G₀W₀'s levels": 15.7}], "agreement": {"BEB on G₀W₀'s levels against BEB on Hartree–Fock's levels": {"on_each_member's_sign": {"agree": 4, "disagree": 0}, "on_each_pair's_order": {"agree": 6, "disagree": 0}, "mean_difference": 2.78, "mean_absolute_difference_as_percent_of_the_mean_size": 30.2, "mean_absolute_difference_in_changes_between_members_as_percent_of_their_mean_size": 17.0}}}, {"quantity": "the mean static electronic polarisability, in Å³", "methods_and_checks": ["ωB97M-V without its VV10 term, in PySCF, with all electrons in x2c-TZVPPall and diffuse functions. The polarisability is the electronic part alone, from the dipole in small static fields. The check that follows covers only the members that are marked as within it. On 16 measured polarisabilities (of hydrides, halides, three metallocenes and OsO4), ωB97M-V is off by a mean of 0.31 Å³ (3.6%), which passes the limit of 6% that was set beforehand, as do its trends."], "members": [{"member": "Co(CO)", "note": "It has no value, since the dipole didn't change linearly with the field. In ωB97M-V, Co(CO) is a mixture of spins (⟨S²⟩ is 0.99, against 0.75 for a pure doublet), and no energy is corrected for that."}, {"member": "Co(CO)2", "note": "In the reference determinant of B2GP-PLYP-D3(BJ), Co(CO)2 is a mixture of spins (⟨S²⟩ is 0.92, against 0.75 for a pure doublet), which makes B2GP-PLYP-D3(BJ) less sure.", "ωB97M-V": 11.1}, {"member": "Co(CO)3", "note": "In the reference determinant of CCSD(T), Co(CO)3 is a mixture of spins (⟨S²⟩ is 1.08, against 0.75 for a pure doublet), which makes CCSD(T) and B2GP-PLYP-D3(BJ) less sure.", "ωB97M-V": 11.6}, {"member": "Co(CO)4", "note": "In the reference determinant of B2GP-PLYP-D3(BJ), Co(CO)4 is a mixture of spins (⟨S²⟩ is 1.35, against 0.75 for a pure doublet), which makes B2GP-PLYP-D3(BJ) less sure.", "ωB97M-V": 13.4}]}]}